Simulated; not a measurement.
{"title": "GeH₄(g) → GeH₃* + H*, at two top atoms that face each other across a trough (bare Ga and bare N) on GaN(10-10)", "sort": "dissociative adsorption", "process": "epitaxy on GaN from the vapour, or its doping, pretreatment or contamination", "equation": "GeH₄(g) → GeH₃* + H*", "surface": "GaN(10-10): the unreconstructed m-plane. It is clean. The site is two top atoms that face each other across a trough (Ga and N), which are bare. In the equation, * marks a group on the surface.", "molecules": ["germane"], "series": [{"series": "dissociative adsorption, as the reaction changes (crystal: GaN; face: (10-10); cover of the other sites: none; at two top atoms that face each other across a trough (bare Ga and bare N))", "what_changes": "the reaction", "here": "GeH₄(g) → GeH₃* + H*"}, {"series": "dissociative adsorption, as the site changes (reaction: GeH₄(g) → GeH₃* + H*; crystal: GaN; face: (10-10); cover of the other sites: none)", "what_changes": "the site", "here": "at two top atoms that face each other across a trough (bare Ga and bare N)"}, {"series": "dissociative adsorption, as the crystal changes (reaction: GeH₄(g) → GeH₃* + H*; face: (10-10); cover of the other sites: none; site: two top atoms that face each other across a trough)", "what_changes": "the crystal", "here": "GaN, at two top atoms that face each other across a trough (bare Ga and bare N)"}], "method": {"slab": "The slab has 6 atomic layers, and was built at the bulk's r²SCAN+rVV10 lattice constants. Its lowest two layers are held, as is the underside's ending of H. The top's reconstruction and cover were chosen, and weren't tested against others. For this record DFT relaxed all but the 48 held atoms of the slab's 112 (Ga₄₈N₄₈H₁₆), in a periodic cell of 12.71 by 10.35 Å at 90° (1.32 nm²) that is 25 Å high.", "dft": "Plane-wave PAW DFT in our DFT code, with a cutoff of 510 eV (around which the plane waves fade out), a 2×2 mesh of k-points shifted from Γ by 0.5 and 0.5 of a step, Gaussian smearing of 0.02 eV and a dipole correction. Each gas is one molecule in a box, at the same cutoff. Structures were converged on r²SCAN+rVV10's own forces, to 0.03 eV/Å unless a doubt says otherwise, by our optimiser, in which a learned potential only chooses the next point. Each energy is then a single point with a search for lower electronic states, magnetic ones included. The values in HSE06-D3(BJ), rev-vdW-DF2, RPBE and ωB97M-V are such single points on r²SCAN+rVV10's structures, and not those methods' own minima or saddles. RPBE has no dispersion term, so can put a state that dispersion binds, as it does a large adsorbed molecule, far too high. The values on a finer k-mesh are single points on the same structures. VASP 6.6.1 repeated r²SCAN+rVV10's single points, with its own PAW datasets and a cutoff of 600 eV.", "search": "Paths were searched with the potential PET-MAD (PET-MAD-S 1.6, learned from r²SCAN without spin), with D3(BJ) added. From 2 choices of reacting atoms it relaxed 96 poses with the bonds half made, tried to climb from 7 of them to saddles, and drove the bonds from 10 other starts, and found 9 paths, repeats included. The choices were of these sorts: GeH₃ goes to the Ga atom and H to the N atom; GeH₃ goes to the N atom and H to the Ga atom. 2 of the lowest paths were then tried in DFT. The record gives one that runs downhill from the gas if there is one, and otherwise the lowest, preferring those without side reactions. Each saddle has a negative curvature in DFT, and was followed down on both sides. A lower path, or another reaction altogether, may exist. Any barrier between the gas and the path's start wasn't searched for in DFT.", "zero_point_terms": "They are harmonic, from the vibrations of 13 atoms at and around the reacting bonds, with all the others held. Each is for r²SCAN+rVV10's own states, and needn't suit a method whose value is between others.", "warnings": "The optimiser's points go through the program's interface for dynamics, which can warn of a trajectory's energy whenever the search jumps to an unrelated structure. A real change of electronic state at a given structure shows against its single point, and is then listed as a doubt."}, "known_errors": ["This sort of step missed our check against measurements. Against 3 measured activation energies of hydrides' and HCl's sticking on Si(001) and Ge(001), with zero-point terms added and the lowest of our mechanisms for each, r²SCAN+rVV10 was off by 0.33 eV on average (98% of their mean size), and too low in each. On the same structures the error was 0.26 eV (77%) in HSE06-D3(BJ), 0.21 eV (62%) in rev-vdW-DF2, 0.19 eV (57%) in RPBE. An apparent activation energy of sticking is only a rough measure of the saddle's energy from the gas.", "In 94 random steps of this kind, a second search with two to four times the tries found a path more than 0.1 eV lower, or one with no barrier, in 6, where barriers averaged 1.0 eV. Six slower ones hadn't ended, and neither search can find a mechanism that wasn't among its routes.", "On our structures, mostly of non-metals, VASP's single points repeated 133 of r²SCAN+rVV10's barriers to 0.008 eV on average (1% of their mean size), and 159 reaction energies to 0.012 eV (1%). A finer k-mesh moved such values by under 0.01 eV on average (under 1%), and by 0.17 eV at most.", "Energies are electronic ones, extrapolated to no smearing, with no zero-point, thermal or entropy terms and no spin–orbit coupling. They hold for this slab and coverage, and the slab's size wasn't varied for this case."], "reacting_bonds": {"site_and_mechanism": "GeH₃ goes to the N atom and H to the Ga atom", "bonds_to_form": ["Ge113–N14", "H114–Ga2"], "bonds_to_break": ["Ge113–H114"]}, "outcome": "One saddle was found on the path.", "values": [{"quantity": "barrier", "definition": "The energy of the saddle less that of the path's start.", "eV": {"r²SCAN+rVV10": 0.31, "HSE06-D3(BJ)": 0.28, "rev-vdW-DF2": 0.31, "RPBE": 0.4, "ωB97M-V": 0.39, "r²SCAN+rVV10 on a finer k-mesh": 0.31, "r²SCAN+rVV10 in VASP": 0.31}, "agreement": "The slab's 4 methods with dispersion span 0.11 eV, or 35% of r²SCAN+rVV10's value.", "zero_point_term_to_add_eV": {"r²SCAN+rVV10": -0.02}}, {"quantity": "saddle's energy from the gas", "definition": "The energy of the saddle less that of the reactants apart. It's negative where the saddle lies below the gas's level.", "eV": {"r²SCAN+rVV10": -0.18, "HSE06-D3(BJ)": -0.29, "rev-vdW-DF2": -0.11, "RPBE": 0.43, "ωB97M-V": -0.08, "r²SCAN+rVV10 on a finer k-mesh": -0.18, "r²SCAN+rVV10 in VASP": -0.19}, "agreement": "The slab's 4 methods with dispersion agree on the sign, and span 0.21 eV, or 117% of r²SCAN+rVV10's value. RPBE, without dispersion, has the opposite sign to r²SCAN+rVV10.", "zero_point_term_to_add_eV": {"r²SCAN+rVV10": 0.01}}, {"quantity": "reverse barrier", "definition": "The energy of the saddle less that of the path's end.", "eV": {"r²SCAN+rVV10": 1.18, "HSE06-D3(BJ)": 1.21, "rev-vdW-DF2": 1.06, "RPBE": 0.96, "ωB97M-V": 1.36, "r²SCAN+rVV10 on a finer k-mesh": 1.18, "r²SCAN+rVV10 in VASP": 1.17}, "agreement": "The slab's 4 methods with dispersion span 0.30 eV, or 25% of r²SCAN+rVV10's value.", "zero_point_term_to_add_eV": {"r²SCAN+rVV10": -0.02}}, {"quantity": "adsorption energy", "definition": "The energy of the path's start less that of the reactants apart. It's negative where the gas binds, before it reacts. Only places near the reacting sites were searched.", "eV": {"r²SCAN+rVV10": -0.5, "HSE06-D3(BJ)": -0.57, "rev-vdW-DF2": -0.42, "RPBE": 0.03, "ωB97M-V": -0.47, "r²SCAN+rVV10 on a finer k-mesh": -0.5, "r²SCAN+rVV10 in VASP": -0.5}, "agreement": "The slab's 4 methods with dispersion agree on the sign, and span 0.15 eV, or 30% of r²SCAN+rVV10's value.", "zero_point_term_to_add_eV": {"r²SCAN+rVV10": 0.03}}, {"quantity": "reaction energy", "definition": "The energy of the path's end less that of the reactants apart. It's negative where the step releases energy. The product is the minimum in which this path ends, and may not be the lowest.", "eV": {"r²SCAN+rVV10": -1.36, "HSE06-D3(BJ)": -1.51, "rev-vdW-DF2": -1.16, "RPBE": -0.53, "ωB97M-V": -1.44, "r²SCAN+rVV10 on a finer k-mesh": -1.36, "r²SCAN+rVV10 in VASP": -1.36}, "agreement": "The slab's 4 methods with dispersion agree on the sign, and span 0.35 eV, or 26% of r²SCAN+rVV10's value. RPBE, without dispersion, has the same sign as r²SCAN+rVV10.", "zero_point_term_to_add_eV": {"r²SCAN+rVV10": 0.04}}, {"quantity": "reaction energy to the lowest product found", "definition": "The same equation's energy, to the lowest product of a separate search over sites and conformers, which a learned potential proposed and DFT relaxed. No path to that product was calculated. This case's series take this value. Its route or site, before it relaxed: GeH₃ goes to the Ga atom and H to the N atom. In it Ga2 is bonded to N6, N22, N23 and Ge113; N14 is bonded to H114, Ga10, Ga18 and Ga19; Ge113 is bonded to H117, H115, H116 and Ga2; H114 is bonded to N14.", "eV": {"r²SCAN+rVV10": -1.79, "HSE06-D3(BJ)": -1.97, "rev-vdW-DF2": -1.65, "RPBE": -1.2, "ωB97M-V": -1.83, "r²SCAN+rVV10 on a finer k-mesh": -1.8, "r²SCAN+rVV10 in VASP": -1.81}, "agreement": "The slab's 4 methods with dispersion agree on the sign, and span 0.32 eV, or 18% of r²SCAN+rVV10's value. RPBE, without dispersion, has the same sign as r²SCAN+rVV10."}], "rate_constants": {"about": "log₁₀ of rates in s⁻¹ over one saddle at one site, by harmonic transition-state theory. Each takes its method's energies, and r²SCAN+rVV10's quantum vibrations of the atoms that the zero-point terms cover, with those under 50 cm⁻¹ raised to that. The spread is that of the methods with dispersion. It isn't the whole error, since tunnelling, other paths, anharmonic motion and the other atoms' entropy are left out. None is given where a barrier is too low for the theory, or from a molecule that the method binds by under 3kT. They haven't been checked against measurements, and aren't rates of growth or etching.", "tables": [{"of": "From the gas over the saddle. It's for a free site and an ideal gas at 1 Torr, and holds while adsorbed molecules mostly desorb again. None is given where they would mostly fill the site.", "rates": [{"celsius": 700, "log10_per_second": {"r²SCAN+rVV10": 3.3, "HSE06-D3(BJ)": 3.8, "rev-vdW-DF2": 2.9, "RPBE": 0.1, "ωB97M-V": 2.7}, "spread_in_decades": 1.1}, {"celsius": 900, "log10_per_second": {"r²SCAN+rVV10": 3.2, "HSE06-D3(BJ)": 3.7, "rev-vdW-DF2": 2.9, "RPBE": 0.6, "ωB97M-V": 2.8}, "spread_in_decades": 0.9}, {"celsius": 1100, "log10_per_second": {"r²SCAN+rVV10": 3.2, "HSE06-D3(BJ)": 3.6, "rev-vdW-DF2": 3.0, "RPBE": 1.0, "ωB97M-V": 2.8}, "spread_in_decades": 0.8}]}, {"of": "From the path's start over the saddle. The molecule can desorb instead, so this doesn't rank gases by how readily they react.", "rates": [{"celsius": 700, "log10_per_second": {"r²SCAN+rVV10": 10.4, "HSE06-D3(BJ)": 10.5, "rev-vdW-DF2": 10.4, "RPBE": null, "ωB97M-V": 9.9}, "spread_in_decades": 0.6}, {"celsius": 900, "log10_per_second": {"r²SCAN+rVV10": 10.6, "HSE06-D3(BJ)": 10.7, "rev-vdW-DF2": 10.6, "RPBE": null, "ωB97M-V": 10.3}, "spread_in_decades": 0.4}, {"celsius": 1100, "log10_per_second": {"r²SCAN+rVV10": 10.8, "HSE06-D3(BJ)": 10.9, "rev-vdW-DF2": 10.8, "RPBE": null, "ωB97M-V": 10.5}, "spread_in_decades": 0.4}]}, {"of": "Backwards from the path's end over the saddle.", "rates": [{"celsius": 700, "log10_per_second": {"r²SCAN+rVV10": 6.8, "HSE06-D3(BJ)": 6.6, "rev-vdW-DF2": 7.5, "RPBE": 7.9, "ωB97M-V": 5.9}, "spread_in_decades": 1.6}, {"celsius": 900, "log10_per_second": {"r²SCAN+rVV10": 7.9, "HSE06-D3(BJ)": 7.7, "rev-vdW-DF2": 8.4, "RPBE": 8.8, "ωB97M-V": 7.1}, "spread_in_decades": 1.3}, {"celsius": 1100, "log10_per_second": {"r²SCAN+rVV10": 8.6, "HSE06-D3(BJ)": 8.5, "rev-vdW-DF2": 9.0, "RPBE": 9.4, "ωB97M-V": 7.9}, "spread_in_decades": 1.1}]}]}, "states": {"about": "All of these are r²SCAN+rVV10's, unless a key names another method. An atom's number is its place in the cell, and a bonded neighbour is any atom within about 1.3 times the sum of the covalent radii, which at a saddle can be a mere contact. Energies count from the surface before the step, with any arriving gas far away. An imaginary wavenumber is from DFT's curvature along a direction that the optimiser's model gave, so its size is a lower limit. Stiff vibrations are the harmonic ones above 1300 cm⁻¹, of the atoms around the reacting bonds alone. A slab's gap and edges are those of the whole thin slab at its k-points, surface states and underside included, so they aren't the material's own. Those points omit Γ, so they can overstate even the slab's gap, and serve only to compare states. Where a molecule has no bound empty level, its LUMO is a state of its box. The dipole is the whole cell's, and is positive where its positive end is on top.", "in_order": [{"state": "the surface before the step", "is": "a minimum", "bonded_neighbours_Å": {"Ga2": "N6 1.81, N22 1.90, N23 1.90", "N14": "Ga10 1.81, Ga18 1.88, Ga19 1.88"}, "bader_charges_e": {"Ga2": 1.55, "N14": -1.59}, "gap_eV": {"r²SCAN+rVV10": 2.66, "HSE06-D3(BJ)": 3.49}, "band_edges_from_the_vacuum_eV": {"r²SCAN+rVV10": {"highest_filled": -5.93, "lowest_empty": -3.26}, "HSE06-D3(BJ)": {"highest_filled": -6.32, "lowest_empty": -2.84}}, "dipole_e_Å": 0.14}, {"state": "the arriving gas", "is": "a molecule of GeH₄", "lengths_Å": {"Ge113–H114": 1.52}, "stiff_vibrations_per_cm": [2165, 2175, 2176, 2176], "bonded_neighbours_Å": {"Ge113": "H114 1.52, H117 1.52, H116 1.52, H115 1.52", "H114": "Ge113 1.52"}, "bader_charges_e": {"Ge113": 1.32, "H114": -0.33}, "homo_lumo_gap_eV": {"r²SCAN+rVV10": 8.5, "HSE06-D3(BJ)": 8.66}}, {"state": "the path's start", "is": "a minimum", "energy_eV": -0.5, "lengths_Å": {"Ge113–N14": 3.15, "H114–Ga2": 1.91, "Ge113–H114": 1.57}, "stiff_vibrations_per_cm": [1977, 2138, 2193, 2216], "bonded_neighbours_Å": {"Ga2": "N6 1.82, N23 1.92, N22 1.92, H114 1.91", "N14": "Ga10 1.81, Ga18 1.89, Ga19 1.89", "Ge113": "H117 1.51, H115 1.51, H116 1.53, H114 1.57", "H114": "Ge113 1.57, Ga2 1.91"}, "bader_charges_e": {"Ga2": 1.58, "N14": -1.59, "Ge113": 1.36, "H114": -0.41, "sum over the atoms from the gas": 0.05}, "gap_eV": {"r²SCAN+rVV10": 2.61, "HSE06-D3(BJ)": 3.44}, "dipole_e_Å": 0.41}, {"state": "the saddle", "is": "a saddle", "energy_eV": -0.18, "lengths_Å": {"Ge113–N14": 2.25, "H114–Ga2": 1.72, "Ge113–H114": 1.75}, "angles_deg": {"H114–Ge113–N14": 78, "Ge113–H114–Ga2": 157}, "imaginary_wavenumber_per_cm": 188, "stiff_vibrations_per_cm": [1606, 1976, 2095, 2157], "bonded_neighbours_Å": {"Ga2": "H114 1.72, N6 1.85, N23 1.96, N22 1.96", "N14": "Ga10 1.86, Ga19 1.94, Ga18 1.94, Ge113 2.25", "Ge113": "H115 1.52, H117 1.53, H116 1.56, H114 1.75, N14 2.25", "H114": "Ga2 1.72, Ge113 1.75"}, "bader_charges_e": {"Ga2": 1.56, "N14": -1.58, "Ge113": 1.47, "H114": -0.43, "sum over the atoms from the gas": 0.03}, "gap_eV": {"r²SCAN+rVV10": 2.41, "HSE06-D3(BJ)": 3.24}, "dipole_e_Å": 0.14}, {"state": "the path's end", "is": "a minimum", "energy_eV": -1.36, "lengths_Å": {"Ge113–N14": 1.89, "H114–Ga2": 1.57, "Ge113–H114": 2.67}, "stiff_vibrations_per_cm": [1839, 1882, 2185, 2210], "bonded_neighbours_Å": {"Ga2": "H114 1.57, N6 1.87, N22 2.02, N23 2.02", "N14": "Ge113 1.89, Ga10 1.91, Ga18 1.97, Ga19 1.97", "Ge113": "H115 1.51, H116 1.51, H117 1.59, N14 1.89", "H114": "Ga2 1.57"}, "bader_charges_e": {"Ga2": 1.52, "N14": -1.64, "Ge113": 1.53, "H114": -0.43, "sum over the atoms from the gas": 0.13}, "gap_eV": {"r²SCAN+rVV10": 2.19, "HSE06-D3(BJ)": 3.03}, "dipole_e_Å": 0.3}]}, "structures": {"about": "Positions in Å of the reacting groups and the atoms that hold them, with the vacuum along +z. The slab is periodic in its plane, so two bonded atoms may be printed a cell apart. The minima and saddles are r²SCAN+rVV10's.", "the path's start": "Ga2 4.77 2.70 13.74; N6 4.77 4.52 13.89; Ga10 4.77 -2.45 13.62; N14 4.77 -0.66 13.89; Ga18 3.18 -0.04 13.08; Ga19 6.36 -0.04 13.08; N22 3.18 1.91 13.00; N23 6.35 1.91 13.00; Ge113 4.82 0.90 16.63; H114 4.75 1.99 15.51; H115 6.12 0.15 16.44; H116 4.84 1.75 17.90; H117 3.56 0.07 16.53", "the saddle": "Ga2 4.76 2.63 13.86; N6 4.76 4.48 13.91; Ga10 4.76 -2.46 13.63; N14 4.77 -0.63 13.94; Ga18 3.15 -0.02 13.05; Ga19 6.38 -0.02 13.05; N22 3.18 1.91 12.97; N23 6.35 1.91 12.98; Ge113 4.73 0.06 16.08; H114 4.74 1.58 15.22; H115 6.13 -0.51 16.26; H116 4.53 1.01 17.30; H117 3.55 -0.90 16.24", "the path's end": "Ga2 4.76 2.65 14.04; N6 4.77 4.52 13.88; Ga10 4.77 -2.58 13.62; N14 4.77 -0.69 13.89; Ga18 3.13 0.01 13.03; Ga19 6.40 0.01 13.03; N22 3.20 1.93 13.00; N23 6.34 1.93 13.00; Ge113 4.77 -0.73 15.78; H114 4.76 1.92 15.43; H115 6.06 -0.19 16.36; H116 3.47 -0.22 16.37; H117 4.78 -2.30 15.96"}, "run_times": ["relaxations with the learned potential PET-MAD and D3(BJ) (112 atoms): 22 s on 8 vCPUs (Intel Xeon).", "search for the step's paths with the learned potential PET-MAD and D3(BJ) (117 atoms): 1,116 s on 16 vCPUs (Intel Xeon).", "r²SCAN+rVV10 relaxation in our DFT code, with the learned potential PET-MAD choosing the steps, 4 runs (112 to 117 atoms): 55 to 435 s each on 16 vCPUs (AMD EPYC, Intel Xeon).", "r²SCAN+rVV10 single point in our DFT code, with a search for lower electronic states, 7 runs (112 to 117 atoms): 89 to 237 s each on 16 vCPUs (AMD EPYC, Intel Xeon, Intel Xeon 6975P-C).", "r²SCAN+rVV10 relaxation of a molecule in our DFT code, with the learned potential PET-MAD choosing the steps (5 atoms): 18 s on 8 vCPUs (AMD EPYC).", "r²SCAN+rVV10 single point of a molecule in our DFT code, with a search for lower electronic states, 2 runs (5 atoms): 19 to 27 s each on 8 vCPUs (AMD EPYC).", "r²SCAN+rVV10 search for saddles and their ends in our DFT code, with the learned potential PET-MAD choosing the steps (117 atoms): 2,666 s on 16 vCPUs (Intel Xeon).", "rev-vdW-DF2 single point of a molecule in our DFT code, with a search for lower electronic states (5 atoms): 11 s on 8 vCPUs (AMD EPYC).", "RPBE single point of a molecule in our DFT code, with a search for lower electronic states (5 atoms): 6 s on 8 vCPUs (AMD EPYC).", "HSE06-D3(BJ) single point of a molecule in our DFT code, with a search for lower electronic states (5 atoms): 16 s on 8 vCPUs (AMD EPYC).", "ωB97M-V single point of a molecule in our DFT code, with a search for lower electronic states (5 atoms): 36 s on 8 vCPUs (AMD EPYC).", "rev-vdW-DF2 single point in our DFT code, with a search for lower electronic states, 2 runs (112 to 117 atoms): 70 to 201 s each on 16 vCPUs (AMD EPYC, AMD EPYC 9755).", "RPBE single point in our DFT code, with a search for lower electronic states, 2 runs (112 to 117 atoms): 53 to 112 s each on 16 vCPUs (AMD EPYC, Intel Xeon 6975P-C).", "HSE06-D3(BJ) single point in our DFT code, with a search for lower electronic states (112 atoms): 26 s on one H200.", "ωB97M-V single point in our DFT code, with a search for lower electronic states (112 atoms): 59 s on one H200.", "r²SCAN+rVV10 single point in our DFT code, with a search for lower electronic states, 2 runs (112 to 117 atoms): 313 to 360 s each on 32 vCPUs (AMD EPYC 9755).", "rev-vdW-DF2 single points on 3 structures in our DFT code, with a search for lower electronic states (117 atoms): 272 s on 16 vCPUs (AMD EPYC).", "RPBE single points on 3 structures in our DFT code, with a search for lower electronic states (117 atoms): 242 s on 16 vCPUs (AMD EPYC).", "HSE06-D3(BJ) single points on 3 structures in our DFT code, with a search for lower electronic states (117 atoms): 76 s on one H100.", "ωB97M-V single points on 3 structures in our DFT code, with a search for lower electronic states (117 atoms): 199 s on one H100.", "r²SCAN+rVV10 single points on 3 structures in our DFT code, with a search for lower electronic states (117 atoms): 601 s on 32 vCPUs (AMD EPYC).", "r²SCAN+rVV10 force constants by finite differences in our DFT code, 4 runs (112 to 117 atoms): 834 to 2,905 s each on 16 vCPUs (AMD EPYC, Intel Xeon).", "r²SCAN+rVV10 force constants by finite differences in our DFT code (5 atoms): 53 s on 8 vCPUs (AMD EPYC).", "search for the lowest product with the learned potential PET-MAD and D3(BJ) (117 atoms): 264 s on 16 vCPUs (AMD EPYC).", "HSE06-D3(BJ) single point in our DFT code, with a search for lower electronic states (117 atoms): 24 s on one H100.", "ωB97M-V single point in our DFT code, with a search for lower electronic states (117 atoms): 60 s on one H100."]}